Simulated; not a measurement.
{"formula": "RuAs4", "space_group": "P2_1/c", "property": "band gap", "method": {"name": "HSE06, without phonons or spin–orbit coupling, but for the values that name the coupling", "program": "dft", "known_error": "In our tests on 13 compounds of Ru, Rh or Os without moments, to which it gave under 2.3 eV, HSE06's gap was always wider than the measured one, by 0.35 eV on average."}, "notes": ["HSE06's band edges were sought on its k-mesh, at points where the ground state's bands lie at or near their edges, and where its own levels pointed to a narrower gap. So a place that symmetry doesn't fix is usually taken from those bands, and is only rough.", "Coordinates of k are in the reciprocal axes of the conventional cell."], "values": {"band_gap_eV": 0.73, "gap_type": "indirect", "valence_top_at": "near k = (0.49, 0.41, −0.01)", "conduction_bottom_at": "zone-boundary point k = (0.5, 0, 0)", "least_direct_gap_eV": 0.96, "least_direct_gap_at": "near k = (0.25, 0.24, −0.38)", "band_gap_with_spin_orbit_eV": 0.73}, "structure": {"cell": {"a": 5.049, "b": 5.048, "c": 7.514, "beta": 99.77}, "sites": [["Ru", "2a", 0, 0, 0], ["As", "4e", 0.2002, 0.1931, 0.748], ["As", "4e", 0.3703, 0.6615, 0.0851]], "relaxed_in": "r²SCAN", "starting_structure": "a guess, made by putting other elements into another crystal's structure, and relaxing or resizing it with learned potentials"}, "ground_state": {"method": "r²SCAN", "program": "dft", "energy_above_hull_meV_per_atom": 61, "band_gap_eV": 0.28, "magnetic_order": "none"}, "notes_on_the_results": {"notes": ["Spin–orbit coupling doesn't change the gap in r²SCAN on this structure, and so is taken not to change HSE06's.", "The remaining notes are on the crystal's structure and ground state.", "Another structure of this formula, one built by analogy with a form of RuP₄, in space group P-1, lies 31 meV per atom below the crystal."]}, "run_times": {"this_property": ["HSE06 single point with band energies, 3 runs (10 atoms, 90 k-points): from 19 s (bands at 12 k-points) to 49 s (bands at 15 k-points) on 16 vCPUs, summing to 1.8 min.", "r²SCAN+SOC single point with band energies (10 atoms, 90 k-points, with a search for the band edges over many further k-points): 20 s on 16 vCPUs (Intel Xeon).", "Together these used 35 vCPU-minutes.", "Of these, the runs added for a study of the band edges with spin–orbit coupling (methods run: r²SCAN+SOC) used 5.3 vCPU-minutes.", "A calculation may also rest on runs that weren't added for it."]}}